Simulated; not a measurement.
{"formula": "TaCu4Zn5", "space_group": "P4/mmm", "property": "relaxed structure and formation energy", "method": {"name": "r²SCAN", "program": "dft", "known_error": "On alloys and other crystals with few anions or none in our tests, it missed measured formation enthalpies by 0.05 eV per atom and volumes by 1.5% on average. Its competing phases and elements may have used any of our builds. Put on one zero, their energies agreed within 0.13 meV per atom in nine of ten, but about one magnetic run in fifty ended in another state."}, "notes": ["A learned potential took the relaxation's first steps, and DFT finished it. No distortion of lower symmetry was looked for, except any that an order of spins or orbitals brings, so the crystal may be unstable against one.", "The values with spin–orbit coupling rest on a further run, with no atom moved. All the others leave it out.", "The hull is built from a list of measured and predicted phases of these elements, in the same method. Most of those were relaxed by a learned potential and then loosely by DFT, which in a few left the potential's cell as it was.", "In our tests the cohesive energies of 22 transition metals missed by 0.4 eV per atom on average, and a compound carries its elements' errors in proportion.", "The states at the Fermi level are averaged over about 0.1 eV.", "A label such as Cu1 counts that element's sites, in the structure's order.", "The formation energy is relative to bcc Ta, fcc Cu and hcp Zn.", "Our list of phases has no other structure of this formula, so none was compared."], "structure": {"cell": {"a": 2.851, "c": 16.102}, "sites": [["Ta", "1a", 0, 0, 0], ["Cu", "2g", 0, 0, 0.2152], ["Cu", "2g", 0, 0, 0.4057], ["Zn", "1d", 0.5, 0.5, 0.5], ["Zn", "2h", 0.5, 0.5, 0.1209], ["Zn", "2h", 0.5, 0.5, 0.31]], "relaxed_in": "r²SCAN", "before_relaxation": {"source": "a calculated one from the Alexandria database", "space_group": "P4/mmm", "cell": {"a": 2.992, "c": 15.198}, "sites": [["Ta", "1a", 0, 0, 0], ["Cu", "2g", 0, 0, 0.2163], ["Cu", "2g", 0, 0, 0.4051], ["Zn", "1d", 0.5, 0.5, 0.5], ["Zn", "2h", 0.5, 0.5, 0.1218], ["Zn", "2h", 0.5, 0.5, 0.3107]]}}, "values": {"formation_energy_eV_per_atom": -0.096, "energy_above_hull_meV_per_atom": 23, "cohesive_energy_eV_per_atom": 3.19, "band_gap_eV": 0.0, "states_at_fermi_level_per_eV_per_atom": 0.26, "unenhanced_sommerfeld_coefficient_mJ_per_K2_per_mol_of_atoms": 0.62, "density_g_per_cm3": 9.67, "volume_Å3_per_atom": 13.09, "magnetic_order": "none", "formation_energy_with_spin_orbit_eV_per_atom": -0.095, "band_gap_with_spin_orbit_eV": 0.0, "states_at_fermi_level_with_spin_orbit_per_eV_per_atom": 0.26, "dimensions_of_bonding": 3, "is_polar": false, "nearest_neighbours_Å": {"Cu–Zn": 2.52, "Ta–Zn": 2.8}, "neighbours": {"Ta": "8 Zn at 2.80 Å and 4 Ta at 2.85 Å [cuboctahedron]", "Cu1": "8 Zn (4 at 2.52 and 4 at 2.53 Å) and 4 Cu at 2.85 Å", "Cu2": "8 Zn (4 at 2.52 and 4 at 2.54 Å) and 4 Cu at 2.85 Å", "Zn1": "8 Cu at 2.52 Å and 4 Zn at 2.85 Å", "Zn2": "4 Cu at 2.52 Å, 4 Ta at 2.80 Å and 4 Zn at 2.85 Å", "Zn3": "8 Cu (4 at 2.53 and 4 at 2.54 Å) and 4 Zn at 2.85 Å"}, "shortest_distances_of_other_pairs_Å": {"Ta–Cu": 3.46}, "lowest_mixture_of_other_formulas": [{"formula": "Cu5Zn8", "space_group": "I-43m", "share_of_atoms": 0.513, "formation_energy_eV_per_atom": -0.126, "structure_is_from": "the Materials Project"}, {"formula": "Cu3Zn", "space_group": "Pm-3m", "share_of_atoms": 0.27, "formation_energy_eV_per_atom": -0.076, "structure_is_by_analogy": true}, {"formula": "Ta6Zn7", "space_group": "R-3m", "share_of_atoms": 0.217, "formation_energy_eV_per_atom": -0.154, "structure_is_from": "the Materials Project"}], "energy_above_that_mixture_meV_per_atom": 23}, "notes_on_the_results": {"notes": ["No lower state came from starting with parallel or opposed spins."]}, "run_times": {"relaxation_and_ground_state": ["The learned potential PET-MAD, first guess at the structure, which DFT may not use (10 atoms): 13 s on 4 vCPUs (AMD EPYC).", "r²SCAN single point, 6 runs (10 atoms): from 7 s (64 k-points, spin-polarised) to 18 s (676 k-points) on 4 vCPUs, summing to 77 s.", "r²SCAN single point, 4 runs (20 atoms, 144 k-points, spin-polarised, light settings): 11 to 22 s each on 16 vCPUs (AMD EPYC), summing to 61 s.", "r²SCAN relaxation, 2 runs (10 atoms): 9 s (324 k-points, 6 steps) and 12 s (676 k-points, 5 steps) on 16 vCPUs (AMD EPYC).", "r²SCAN single point with band energies (10 atoms, 392 k-points, bands at 175 k-points): 9 s on 16 vCPUs (AMD EPYC).", "r²SCAN single point with density of states (10 atoms, 162 k-points, 1,296-point k-mesh for the density of states): 22 s on 4 vCPUs (AMD EPYC).", "r²SCAN+SOC single point with density of states (10 atoms, 162 k-points, 1,296-point k-mesh for the density of states): 25 s on 16 vCPUs (AMD EPYC).", "Together these used 38 vCPU-minutes."]}}